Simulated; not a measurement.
{"formula": "PdGa2Br6Cl2", "space_group": "C2/m", "property": "relaxed structure and formation energy", "method": {"name": "r²SCAN+rVV10", "program": "dft", "known_error": "On crystals of molecules or chains in our tests, it missed measured formation enthalpies by 0.07 eV per atom and volumes by 3% on average. Its competing phases and elements may have used any of our builds. Put on one zero, their energies agreed within 0.13 meV per atom in nine of ten, but about one magnetic run in fifty ended in another state."}, "notes": ["A learned potential took the relaxation's first steps, and DFT finished it. No distortion of lower symmetry was looked for, except any that an order of spins or orbitals brings, so the crystal may be unstable against one.", "The hull is built from a list of measured and predicted phases of these elements, in the same method. Most of those were relaxed by a learned potential and then loosely by DFT, which in a few left the potential's cell as it was.", "In our tests the cohesive energies of 22 transition metals missed by 0.4 eV per atom on average, and a compound carries its elements' errors in proportion.", "The cohesive energy is relative to free atoms, and not to free molecules.", "A label such as Br1 counts that element's sites, in the structure's order.", "Our list of phases has no other structure of this formula, so none was compared."], "caution": "Some of these results are doubtful; see the notes after them.", "values": {"formation_energy_eV_per_atom": -0.882, "energy_above_hull_meV_per_atom": 0, "cohesive_energy_eV_per_atom": 2.88, "band_gap_eV": 1.67, "gap_is_direct": false, "least_direct_gap_eV": 1.73, "density_g_per_cm3": 4.05, "volume_Å3_per_atom": 29.69, "magnetic_order": "none", "dimensions_of_bonding": 0, "is_polar": false, "nearest_neighbours_Å": {"Ga–Cl": 2.13, "Ga–Br": 2.29, "Pd–Br": 2.46}, "neighbours": {"Pd": "6 Br (4 at 2.46 and 2 at 3.35 Å) [PdBr₄ square]", "Ga": "1 Cl at 2.13 Å and 3 Br (1 at 2.29 and 2 at 2.42 Å) [GaClBr₃ tetrahedron, angles 91 to 115°]", "Br1": "1 Ga at 2.29 Å and 1 Pd at 3.35 Å (Ga–Br–Pd 161°)", "Br2": "1 Ga at 2.42 Å and 1 Pd at 2.46 Å (Ga–Br–Pd 89°)", "Cl": "1 Ga at 2.13 Å"}, "shortest_distances_of_other_pairs_Å": {"Pd–Ga": 3.42}, "lowest_mixture_of_other_formulas": [{"formula": "GaBr3", "space_group": "P2_1/c", "share_of_atoms": 0.485, "formation_energy_eV_per_atom": -0.912, "structure_is_from": "the Materials Project"}, {"formula": "PdBr2", "space_group": "P2_1/c", "share_of_atoms": 0.273, "formation_energy_eV_per_atom": -0.4, "structure_is_by_analogy": true}, {"formula": "GaCl3", "space_group": "P2_1/c", "share_of_atoms": 0.242, "formation_energy_eV_per_atom": -1.366, "structure_is_by_analogy": true}], "energy_above_that_mixture_meV_per_atom": 0}, "structure": {"cell": {"a": 12.243, "b": 7.516, "c": 7.11, "beta": 93.25}, "sites": [["Pd", "2a", 0, 0, 0], ["Ga", "4i", 0.2145, 0, 0.3302], ["Br", "4i", 0.1603, 0, 0.6337], ["Br", "8j", 0.1194, 0.2291, 0.1477], ["Cl", "4i", 0.3868, 0, 0.3017]], "relaxed_in": "r²SCAN+rVV10", "before_relaxation": {"source": "a calculated one from the Open Quantum Materials Database", "space_group": "C2/m", "cell": {"a": 12.72, "b": 8.461, "c": 7.476, "beta": 96.09}, "sites": [["Pd", "2a", 0, 0, 0], ["Ga", "4i", 0.2143, 0, 0.3322], ["Br", "4i", 0.1708, 0, 0.624], ["Br", "8j", 0.1161, 0.2043, 0.1518], ["Cl", "4i", 0.3795, 0, 0.296]]}}, "notes_on_the_results": {"notes": ["Through its 6 Br, Pd shares edges with 2 Ga, and corners with 2 Ga. Through its 3 Br and 1 Cl, Ga shares an edge with 1 Pd, and a corner with 1 Pd.", "The strongest bonds, judged by their lengths, form separate PdGa₂Br₆Cl₂ groups, and the shortest contact between those is Pd–Br at 3.35 Å.", "The formation energy is relative to fcc Pd (ferromagnetic in r²SCAN+rVV10, unlike the real metal; the moments lower that metal by about 10 meV per Pd atom), α-Ga, solid Br₂ and Cl₂ molecules.", "The GaCl₃ in the mixture lies 5 meV per atom below a measured form, which is in space group C2/m (COD 8103997).", "No moments survive from a start with parallel spins.", "The band gap is indirect, from the zone-boundary point k = (0, 0, 0.5) to the zone-boundary point k = (0.5, 0.5, 0). The least direct gap lies at a point near k = (0.22, 0.47, 0.33). Here k is in the reciprocal axes of the conventional cell.", "In our tests on crystals of molecules, so narrow a gap in r²SCAN+rVV10 was typically 25 to 40% narrower than HSE06's."]}, "run_times": {"relaxation_and_ground_state": ["The learned potential PET-MAD, first guess at the structure, which DFT may not use (11 atoms): 6 s on 4 vCPUs (AMD EPYC).", "r²SCAN+rVV10 single point (11 atoms, 30 k-points, spin-polarised): 32 s on 4 vCPUs (Intel Xeon).", "r²SCAN+rVV10 relaxation, 2 runs (11 atoms): 10 s (30 k-points, 8 steps) and 16 s (135 k-points, 2 steps) on 16 vCPUs (Intel Xeon).", "r²SCAN+rVV10 single point with band energies, 2 runs (11 atoms, 30 k-points): 9 s (bands at 83 k-points) and 10 s (bands at 76 k-points) on 16 vCPUs (Intel Xeon).", "r²SCAN+rVV10 single point with band energies (11 atoms, 30 k-points, bands at 17 k-points): 14 s on 4 vCPUs (Intel Xeon).", "Together these used 15 vCPU-minutes."]}}